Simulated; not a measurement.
{"formula": "Na2AgAsSe4", "space_group": "I-4", "property": "effective masses", "method": {"name": "r²SCAN+rVV10 without spin–orbit coupling or phonons, as the bare bands' conductivity masses, averaged over each edge's carriers at 300 K", "program": "The DFT code and BoltzTraP2 26.3.1", "known_error": "In our tests against HSE06 with spin–orbit coupling, r²SCAN's mean masses were 8% off for the electrons of 12 semiconductors and 13% off for the holes of nine, which were mostly too light."}, "notes": ["A carrier's mass is the harmonic mean over directions.", "The distance to the next band is the least at one k-point, among the states within 0.1 eV of the edge.", "Coordinates of k are in the reciprocal axes of the conventional cell.", "The remaining notes are on the crystal's structure and ground state.", "r²SCAN+rVV10 puts Cu's and Ag's filled d levels too high, so such a compound's gap is typically 0.6 to 1.1 eV too narrow, and can close."], "caution": "Some of these results are doubtful; see the notes after them.", "structure": {"cell": {"a": 7.428, "c": 7.485}, "sites": [["Na", "2a", 0, 0, 0], ["Na", "2c", 0, 0.5, 0.25], ["Ag", "2b", 0, 0, 0.5], ["As", "2d", 0, 0.5, 0.75], ["Se", "8g", 0.1707, 0.3042, 0.5737]], "relaxed_in": "r²SCAN+rVV10", "starting_structure": "a calculated one from the Alexandria database"}, "values": {"electron_mass_mₑ": 1.5, "electron_masses_by_direction_mₑ": {"in the ab plane": 1.8, "along c": 1.1}, "electron_density_of_states_mass_mₑ": 2.5, "effective_density_of_conduction_states_at_300_K_per_cm3": 9.6e+19, "conduction_bottom_at": "zone-boundary point k = (0, 0, 1)", "distance_to_the_next_conduction_band_eV": 1.88, "hole_mass_mₑ": 1.7, "hole_masses_by_direction_mₑ": {"in the ab plane": 1.3, "along c": 3.7}, "hole_density_of_states_mass_mₑ": 2.6, "effective_density_of_valence_states_at_300_K_per_cm3": 1.1e+20, "valence_top_at": "near k = (0, 0, 0.8)", "distance_to_the_next_valence_band_eV": 0.46}, "ground_state": {"method": "r²SCAN+rVV10", "program": "dft", "energy_above_hull_meV_per_atom": 45, "magnetic_order": "none"}, "notes_on_the_results": {"notes": ["HSE06 puts the valence top at zone-boundary point k = (0, 0, 1), so the holes' masses may differ from these.", "The remaining notes are on the crystal's structure and ground state.", "The crystal's relaxation moved far from the starting structure."]}, "run_times": {"this_property": ["r²SCAN+rVV10 single point with band energies, 2 runs (8 atoms, 108 k-points): 14 s (bands at 2 k-points) and 19 s (bands at 42 k-points) on 4 vCPUs (Intel Xeon).", "r²SCAN+rVV10 single point with band energies, 4 runs (8 atoms, 108 k-points): from 17 s (bands at 215 k-points) to 34 s (bands at 320 k-points) on 16 vCPUs (Intel Xeon), summing to 88 s.", "BoltzTraP2, band interpolation and Boltzmann transport (8 atoms, 4 bands, 421 irreducible k-points): 6 s on 4 vCPUs (AMD EPYC).", "Together these used 26 vCPU-minutes."]}}